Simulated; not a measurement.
{"formula": "YbFe2", "space_group": "Fd-3m", "property": "electric field gradients and quadrupole couplings", "method": {"name": "r²SCAN", "program": "dft", "known_error": "In our tests on 74 crystals, none a known magnet or with a U, 83 quadrupole couplings lay typically 10% from the measured ones, but small ones can be far off, and in four salts with nearly degenerate d orbitals Fe's Mössbauer splittings were mostly 1.6 to 3 times too large."}, "notes": ["The gradients are for atoms at rest. Vzz is the tensor's principal value of largest size.", "Spin–orbit coupling is left out, which can move the gradients at and beside Yb. In our tests it moved some heavy elements' by next to nothing, and Bi's in Bi₂Se₃ by over half.", "The remaining notes are on the crystal's structure and ground state.", "A real form can lie above another if it is made at high pressure or temperature. DFT can also misrank two forms, as r²SCAN puts rutile above anatase, and hcp Co above bcc.", "r²SCAN binds trivalent Yb too weakly, by about 0.6 eV for each Yb atom beyond its usual error, and divalent YbCl₂ by 0.4, in our tests against measurement. It also puts Yb's filled 4f levels too high, which narrows the gap of a compound of divalent Yb or closes it. r²SCAN puts the magnetic metals Cr, Fe and Co too low in energy beside many of their compounds, so one that has been made can seem unstable, most of all where that element is among its competing phases.", "r²SCAN can give a metal moments that are too large, or that the real one lacks, and can choose the wrong order."], "caution": "The crystal's structure or ground state is in some doubt; see the notes after the results.", "values": {"sites": {"Yb": {"Vzz_1e21_V_per_m2": null}, "Fe": {"Vzz_1e21_V_per_m2": -4.09, "asymmetry": 0.07, "Vzz_axis": "at 41° to its shortest bond (to Fe)"}}}, "structure": {"origin_choice": 2, "cell": {"a": 7.363}, "sites": [["Yb", "8a", 0.125, 0.125, 0.125], ["Fe", "16d", 0.5, 0.5, 0.5]], "relaxed_in": "r²SCAN", "starting_structure": "a calculated one from the Materials Project"}, "ground_state": {"method": "r²SCAN", "program": "dft", "energy_above_hull_meV_per_atom": 166, "magnetic_order": "antiferromagnetic"}, "notes_on_the_results": {"notes": ["In 10²¹ V/m², Vzz comes out as +7.0 (asymmetry 0.00) at Yb. That isn't given as a value, since the f shell may be partly filled, and this calculation can't be relied on for which of its orbitals are filled.", "Among the atoms of Fe, Vzz lies along 4 different directions.", "By Löwdin's projections, Fe's d orbitals hold 6.69 electrons, and dxy + dx²−y² − (dxz + dyz)/2 − dz² is −0.01, with z along the axis of Vzz. These counts move charge from anions to cations, so they compare only between sites with like neighbours, and to about 0.03 electron. A positive imbalance makes Vzz more positive, but uneven p orbitals, which aren't counted, often outweigh it.", "The gradients are those of the magnetic state, whose order, uneven filling of the orbitals or slight distortion can give a site a gradient or an asymmetry that the structure's symmetry forbids. Where it makes a site's atoms differ, the largest is given. Vzz runs from −2.52 to +7.00 at Yb.", "The remaining notes are on the crystal's structure and ground state.", "Another structure of this formula, one from the Materials Project in space group P6_3/mmc, lies 39 meV per atom below the crystal.", "In its magnetic order, a distortion strains the crystal by up to 1.1% and shifts atoms by up to 0.09 Å, which is averaged out in the structure that is given.", "Spin–orbit coupling takes the ground state's density of states at the Fermi level from 1.00 to 1.42 per eV per atom. So large a change may come from a sharp peak, and is then unreliable."]}, "run_times": {"this_property": ["r²SCAN single point with electric field gradients, 2 runs (12 atoms, spin-polarised): 89 s (490 k-points) and 6.3 min (864 k-points) on 16 vCPUs (AMD EPYC).", "r²SCAN single point (12 atoms, 512 k-points, spin-polarised): 87 s on 16 vCPUs (AMD EPYC).", "Together these used 2.5 vCPU-hours."]}}